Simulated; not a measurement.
{"formula": "ScFe3Rh4", "space_group": "P4/mmm", "property": "optical response and colour of a metal", "method": {"name": "r²SCAN", "program": "dft", "known_error": "In our tests on 21 metals, its reflectance near 633 nm missed the measured one by 4 percentage points in the median, but by 19 to 28 in copper, TiN and AuAl₂, and in an earlier test by 38 in VN."}, "notes": ["The spectrum is that of independent particles, without local fields or spin–orbit coupling. The free electrons' damping isn't calculated, but taken as 0.1 eV. The transitions between bands are smeared by 0.1 eV, and their lifetimes, which would smooth peaks and dips, are left out.", "A reflectance is a flat surface's at normal incidence, and the colour is that of its mirror reflection in daylight. They and ε are means over polarisations. The film is free-standing and has that mean ε, and the sunlight is AM1.5G. The sphere is far smaller than the wavelength, and a value for a range is a mean over photon energy.", "These are the figures of the magnetic order that is given, and can change much with that order. The plasma energy and colour can be far off if the moments are false.", "The lowest plasmon is taken as the first energy at which ε₁ rises through zero with an ε₂ under 2, or under 5 if that zero is sharp.", "The remaining notes are on the crystal's structure and ground state.", "r²SCAN puts the magnetic metals Cr, Fe and Co too low in energy beside many of their compounds, so one that has been made can seem unstable, most of all where that element is among its competing phases.", "r²SCAN can give a metal moments that are too large, or that the real one lacks, and can choose the wrong order."], "caution": "The crystal's structure or ground state is in some doubt; see the notes after the results.", "structure": {"cell": {"a": 4.304, "c": 6.095}, "sites": [["Sc", "1a", 0, 0, 0], ["Fe", "1b", 0, 0, 0.5], ["Fe", "1c", 0.5, 0.5, 0], ["Fe", "1d", 0.5, 0.5, 0.5], ["Rh", "4i", 0, 0.5, 0.2602]], "relaxed_in": "r²SCAN", "starting_structure": "a calculated one from the Alexandria database"}, "values": {"unscreened_plasma_energy_of_free_electrons_eV": 3.8, "least_unscreened_plasma_energy_over_polarisations_eV": 3.3, "polarisation_of_plasmon_and_onset": "across c", "lowest_plasmon_eV": null, "interband_onset_eV": null, "reflectance_percent": {"450 nm": 58, "550 nm": 60, "633 nm": 60, "650 nm": 60}, "permittivity_at_633_nm": {"ε1": 7.7, "ε2": 35}, "interband_ε2": {"0.5 eV": 34, "0.75 eV": 25, "1 eV": 27, "1.25 eV": 25, "1.5 eV": 27, "2 eV": 34, "3 eV": 20, "5 eV": 7.5}, "colour_CIELAB": {"L*": 82, "a*": 0, "b*": 2, "C*": 2}, "sunlight_absorbed_by_an_opaque_piece_percent": 42, "daylight_through_a_10_nm_film_percent": 13, "width_of_hyperbolic_range_eV": 0.0, "absorption_of_a_small_sphere_in_water_um2_per_um3": {"400 to 700 nm": 9.9, "700 to 1350 nm": 3.4}, "mean_interband_ε2_from_800_to_2500_nm": 27}, "ground_state": {"method": "r²SCAN", "program": "dft", "energy_above_hull_meV_per_atom": 30, "magnetic_order": "ferromagnetic"}, "notes_on_the_results": {"notes": ["The free electrons' plasma energy is 3.80 eV (4.0 across c and 3.3 along c). The plasmon is given for light polarised across c, where the crystal conducts best. That polarisation's ε₁ first rises through zero at 0.70 eV, but with an ε₂ of 28 that is too damped to count as a plasmon. That polarisation has no plasmon up to 24 eV.", "Up to 8 eV, the mean ε₂ of the transitions between bands has a local peak of 36 at 1.8 eV. For light polarised across c, the ε₂ of the transitions between bands is already over 1 at 0.3 eV, the lowest energy that is looked at, so no onset is given.", "At 633 nm, depending on the polarisation, it reflects 61% across c and 57% along c, a contrast of 4 points.", "The absorption of a small sphere of it in water has no strong, clear peak between 0.5 and 5 eV, but rises to 69 μm² per μm³ by 5 eV. The sphere's plasmon needs ε₁ near −3.5 and a small ε₂.", "From 2.23 eV to 2.38 eV, ε₁ is negative for one polarisation and positive for another. But to count as hyperbolic it has to be larger in size than ε₂ in both, and no such range is 0.05 eV wide. Within that stretch it comes nearest at 2.35 eV, where ε is −0.85 + 27i across c and 1.0 + 34i along c.", "The remaining notes are on the crystal's structure and ground state.", "The ground state leaves out spin–orbit coupling, which is strong on Rh, and can change or remove the moments, and with them the order and any gap."]}, "run_times": {"this_property": ["r²SCAN single point with independent-particle optics (8 atoms, 768 k-points, 384-point k-mesh for the optics, 147 bands, k·p interpolation between the k-points, spin-polarised): 3.9 min on 4 vCPUs (AMD EPYC)."]}}